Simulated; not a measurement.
{"formula": "Sr3TeO4I2", "space_group": "Amm2", "property": "spin–orbit splittings at the band edges", "method": {"name": "r²SCAN with spin–orbit coupling", "program": "dft", "known_error": "In our tests on 11 semiconductors with no atom heavier than tellurium, r²SCAN's split-off energies were typically 5% under the measured ones (in Carrier and Wei, arXiv:cond-mat/0403409), while its gaps are usually too narrow, and its spin splittings have had only one test against measurement (Sakano et al., arXiv:1205.3005)."}, "notes": ["The bands, and so the gap, were made self-consistent with spin–orbit coupling, with no atom moved.", "Coordinates of k are in the reciprocal axes of the conventional cell.", "The remaining notes are on the crystal's structure and ground state.", "The gap in r²SCAN is typically 20 to 30% too narrow, by our tests."], "values": {"r²SCAN_gap_without_the_coupling_eV": 3.63, "r²SCAN_gap_with_the_coupling_eV": 3.58, "valence_top_at": "near k = (0.5, 0.5, 0)", "conduction_bottom_at": "near k = (0.02, 0, 0)", "valence_spin_splitting_meV": 36, "conduction_spin_splitting_meV": 8, "conduction_spin_splitting_coefficient_α_eV_Å": 0.18}, "structure": {"cell": {"a": 5.8, "b": 5.813, "c": 13.831}, "sites": [["Sr", "2a", 0, 0, 0], ["Sr", "2a", 0, 0, 0.3239], ["Sr", "2b", 0.5, 0, 0.5026], ["Te", "2b", 0.5, 0, 0.8533], ["I", "2a", 0, 0, 0.6445], ["I", "2b", 0.5, 0, 0.1561], ["O", "8f", 0.2731, 0.2267, 0.9057]], "relaxed_in": "r²SCAN", "starting_structure": "a calculated one, made by putting other elements into a structure from the Materials Project or the Crystallography Open Database and relaxing it with the learned potential PET-OMat"}, "ground_state": {"method": "r²SCAN", "program": "dft", "energy_above_hull_meV_per_atom": 0, "magnetic_order": "none"}, "notes_on_the_results": {"notes": ["Without the coupling, neither edge is a threefold level that lies clear of the other bands, so no split-off energy is given.", "Spins at the valence edge: the band's two branches lie 36 meV apart, with their spins along [1 0 0]. The edge is a valley away from the k-points at which time reversal makes them meet, so it has no linear coefficient. Of such points the band comes nearest to the edge at the zone-boundary point k = (0.5, 0.5, 0.5), 27 meV lower, near which its branches part by 2αk, with α of 0.14 eV Å along [0 2 −3], 0.07 along [1 0 0], and next to nothing at right angles to both.", "Spins at the conduction edge: the band's two branches lie 8.3 meV apart. The edge lies 0.023 Å⁻¹ from Γ, where time reversal makes them meet, and 1.4 meV lower than the band there. Near Γ they part by 2αk, with a linear coefficient α of 0.18 eV Å along [1 0 0], 0.12 along [0 1 0], and next to nothing at right angles to both. The spins circle round the point at right angles to k, in Rashba's pattern. Their component along any one axis makes up at most 69% of their squared length, with each direction of k weighted by its splitting squared. Rashba's pattern makes up 96% of the spins' squared length, with the same weights."]}, "run_times": {"this_property": ["r²SCAN+SOC single point with band energies (10 atoms, 36 k-points, with a search for the band edges over many further k-points): 45 s on 16 vCPUs (Intel Xeon)."]}}